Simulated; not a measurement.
{"material": "CuZn(110) on N-ended Ta₂N(11−21) (ε-Fe₂N structure)", "family": "metal films on conducting carbides and nitrides", "design": {"metal": "CuZn(110)", "substrate": "Ta2N(11-21):N"}, "interface": "CuZn(110) on N-ended Ta₂N(11−21) (ε-Fe₂N structure)", "metal_structure": "caesium chloride", "model": "A clean film on a clean face, at 0 K. It is strained to a common cell with at least six of its atoms to a layer, and never to a smaller one or a multiple of that, even where the two lattices match, so it usually meets the face at many different sites. The work of adhesion is the work to part them, or twice the metal's surface energy if that is less. The contact angle follows from it by the Young–Dupré equation.", "method": "r²SCAN+rVV10 with PAW at 450 eV, in the DFT code. The learned potential PET-MAD searched for the face's reconstruction and the film's placing, and DFT relaxed the lowest that it found, with the ceramic's lower half held and the film's outer layers rigid. There is no dipole correction. Each material's crystal and surface energy, and an insulator's band edges, were calculated once beforehand, and aren't among this design's timed runs.", "check_against_measurements": {"summary": "The work of adhesion was compared with published wetting, mostly read at second hand (Samsonov 1980, Xiao 1996, Nicholas 1998, Frage 2002, and others). Nearly all is of liquid drops, whose works were divided by 0.78, the median ratio of the liquids' measured tensions to the calculated surface energies. Only six pairs on these crystals were scored, too few for a verdict. Changes between Ag, Cu, Co and Ni on TiN were 0.89 J/m² off, against 1.68 for predicting none. The one change of substrate was 2.7 J/m² off, against a single doubtful angle for Co on ZrN, so the least change is supported only for a change of metal. On TiN and TiC, Ag, Cu, Co and Sn came out 0.5 to 1.2 J/m² too high. Pairs that reacted in the laboratory or were disputed were left out, though some are allowed here, such as Co on TiC. The angle was not scored, and the height is unchecked. Those six are all on the rock salt structure. Two that were found later, Cu on Mo₂C and Ag on Ti₂SnC, were missed by 0.1 and 0.2 J/m². The second was calculated to wet fully, so its value is just twice silver's surface energy. The other structures are unchecked, as are films of Sb, Bi and compounds.", "properties": {"work of adhesion": {"bar": "missed, with an error in a change of 1.30 J/m² where at most 0.45 was allowed, on 4 independent changes where 8 were needed", "least_change_taken_as_resolved": "1.5 J/m²"}}}, "known_limit": "The work to part is the strained film's, while the metal's surface energy is the unstrained one. The contact angle, the cap on the work of adhesion and any interface energy therefore mix the two, and may be biased where the strain changes the film's area by over 5%, as it does in this cell. The size of that bias wasn't calculated.", "warnings": ["This face's ending names its highest atoms, or an ionic crystal's highest cation, which needn't make up its whole outer plane.", "The film is perfectly ordered, and none of its elements is let gather at a face. Its contact angle is only formal."], "work_of_adhesion_J_per_m2": 2.03, "work_to_part_J_per_m2": 2.03, "work_to_part_before_sides_relax_J_per_m2": 2.49, "work_to_part_by_PET_MAD_J_per_m2": 1.69, "given_back_as_sides_relax_J_per_m2": {"film": 0.14, "ceramic": 0.32}, "contact_angle_degrees": 75, "metal_surface_energy_J_per_m2": 1.61, "ceramic_surface_energy_mean_of_both_faces_J_per_m2": 2.89, "first_layer_above_highest_ceramic_atom_angstrom": 1.49, "first_layer_to_nearest_ceramic_atom": {"Cu–Ta": {"least_angstrom": 2.76, "mean_angstrom": 2.84, "film_atoms": 8, "film_atoms_near_the_least": 8, "near_means_within_angstrom": 0.35}, "Cu–N": {"least_angstrom": 1.97, "mean_angstrom": 2.3, "film_atoms": 8, "film_atoms_near_the_least": 4, "near_means_within_angstrom": 0.35}, "Zn–Ta": {"least_angstrom": 2.71, "mean_angstrom": 2.8, "film_atoms": 8, "film_atoms_near_the_least": 8, "near_means_within_angstrom": 0.35}, "Zn–N": {"least_angstrom": 2.14, "mean_angstrom": 2.55, "film_atoms": 8, "film_atoms_near_the_least": 4, "near_means_within_angstrom": 0.35}}, "in_the_top_angstrom_of_a_cell_of_the_bare_face": "4 N and 3 Ta", "area_angstrom2": 102.1, "film_principal_strains": [0.0601, 0.008], "angle_as_laid_between_film_shortest_in_plane_bond_and_face_shortest_repeat_degrees": 9.6, "k_mesh": [4, 2, 1], "crystals": ["Ta₂N is indexed in P-31m, with a = 5.279 Å, c = 4.921 Å, as DFT relaxed it. It started from the Materials Project's entry mp-1079438, which PET-MAD relaxed first.", "CuZn is indexed in Pm-3m, with a = 2.906 Å, as DFT relaxed it. It started from the Crystallography Open Database's entry 9008814, which PET-MAD relaxed first."], "structure_relaxed_by_PET_MAD": {"cell_angstrom": [[7.217, 0.0, 0.0], [2.849, 14.149, 0.0], [0.0, 0.0, 26.886]], "elements": ["Ta", "Ta", "Ta", "Ta", "Ta", "Ta", "N", "N", "Ta", "Ta", "Ta", "Ta", "Ta", "Ta", "N", "N", "N", "N", "Ta", "Ta", "Ta", "Ta", "Ta", "Ta", "N", "N", "Ta", "Ta", "Ta", "Ta", "Ta", "Ta", "N", "N", "N", "N", "Ta", "Ta", "Ta", "Ta", "Ta", "Ta", "N", "N", "Ta", "Ta", "Ta", "Ta", "Ta", "Ta", "N", "N", "N", "N", "Ta", "Ta", "Ta", "Ta", "Ta", "Ta", "N", "N", "Ta", "Ta", "Ta", "Ta", "Ta", "Ta", "N", "N", "N", "N", "Zn", "Zn", "Zn", "Zn", "Zn", "Zn", "Zn", "Zn", "Cu", "Cu", "Cu", "Cu", "Cu", "Cu", "Cu", "Cu", "Zn", "Zn", "Zn", "Zn", "Zn", "Zn", "Zn", "Zn", "Cu", "Cu", "Cu", "Cu", "Cu", "Cu", "Cu", "Cu", "Zn", "Zn", "Zn", "Zn", "Zn", "Zn", "Zn", "Zn", "Cu", "Cu", "Cu", "Cu", "Cu", "Cu", "Cu", "Cu", "Zn", "Zn", "Zn", "Zn", "Zn", "Zn", "Zn", "Zn", "Cu", "Cu", "Cu", "Cu", "Cu", "Cu", "Cu", "Cu"], "positions_angstrom": [[5.106, 4.09, 5.674], [6.53, 11.165, 5.674], [3.019, 6.564, 5.656], [4.444, 13.639, 5.656], [6.937, 1.785, 5.663], [8.361, 8.86, 5.663], [1.862, 1.575, 5.519], [3.287, 8.65, 5.519], [2.045, 3.654, 5.948], [3.469, 10.729, 5.948], [3.994, 1.327, 5.938], [5.418, 8.402, 5.938], [7.42, 6.055, 5.875], [8.844, 13.13, 5.875], [7.181, 3.943, 5.5], [8.605, 11.017, 5.5], [3.555, 4.91, 6.831], [4.979, 11.984, 6.831], [1.729, 1.43, 7.822], [3.154, 8.504, 7.822], [7.042, 3.779, 7.852], [8.466, 10.854, 7.852], [5.095, 6.152, 7.803], [6.52, 13.227, 7.803], [7.208, 5.921, 7.96], [8.632, 12.996, 7.96], [5.968, 0.986, 8.215], [7.393, 8.061, 8.215], [2.098, 5.686, 8.199], [3.522, 12.761, 8.199], [4.06, 3.332, 8.212], [5.484, 10.407, 8.212], [3.608, 6.893, 9.187], [5.033, 13.968, 9.187], [7.47, 2.177, 9.187], [8.894, 9.252, 9.187], [7.07, 5.783, 10.147], [8.489, 12.858, 10.148], [3.65, 1.083, 10.174], [5.075, 8.163, 10.179], [1.693, 3.397, 10.185], [3.141, 10.461, 10.212], [3.827, 3.18, 10.385], [5.272, 10.255, 10.411], [4.092, 5.27, 10.489], [5.534, 12.351, 10.499], [5.966, 2.866, 10.616], [7.408, 9.948, 10.62], [0.666, 0.521, 10.504], [2.097, 7.604, 10.504], [7.606, 4.199, 13.721], [9.064, 11.254, 13.736], [5.634, 6.565, 11.49], [7.053, 13.663, 11.496], [3.602, 2.97, 12.535], [5.114, 10.049, 12.606], [1.704, 5.347, 12.642], [3.205, 12.398, 12.702], [5.706, 0.617, 12.553], [7.135, 7.688, 12.548], [0.582, 0.353, 12.589], [2.022, 7.447, 12.669], [0.788, 2.454, 12.818], [2.298, 9.538, 12.788], [2.635, 0.135, 12.876], [4.086, 7.151, 12.838], [5.945, 4.848, 12.779], [7.425, 11.955, 12.79], [4.116, 1.384, 13.662], [5.545, 8.387, 13.67], [3.793, 5.057, 12.688], [5.284, 12.162, 12.647], [11.883, 18.549, 15.328], [9.503, 15.241, 15.226], [11.852, 24.006, 15.461], [9.453, 20.536, 15.166], [14.28, 16.943, 15.306], [14.462, 27.534, 15.333], [9.359, 25.766, 15.382], [14.198, 22.412, 15.311], [14.257, 19.61, 15.164], [11.963, 15.915, 15.276], [14.197, 24.987, 15.27], [11.89, 21.395, 15.002], [9.311, 17.908, 15.332], [7.007, 14.147, 15.171], [11.951, 26.851, 15.169], [9.595, 23.243, 15.079], [12.827, 20.245, 17.21], [10.388, 16.697, 17.27], [12.907, 25.565, 17.311], [10.509, 21.979, 17.196], [7.969, 18.484, 17.31], [12.749, 14.832, 17.315], [10.626, 27.262, 17.3], [15.352, 23.745, 17.248], [12.798, 17.436, 17.31], [10.192, 13.995, 17.332], [12.932, 22.856, 17.367], [10.388, 19.32, 17.302], [7.943, 15.715, 17.284], [15.325, 26.338, 17.409], [10.476, 24.597, 17.351], [8.052, 21.097, 17.265], [11.789, 18.717, 19.331], [9.273, 15.18, 19.331], [11.955, 24.024, 19.331], [9.439, 20.486, 19.331], [14.139, 16.949, 19.331], [14.472, 27.561, 19.331], [9.605, 25.792, 19.331], [14.306, 22.255, 19.331], [14.222, 19.602, 19.331], [11.706, 16.064, 19.331], [14.389, 24.908, 19.331], [11.872, 21.37, 19.331], [9.356, 17.833, 19.331], [6.84, 14.296, 19.331], [12.038, 26.676, 19.331], [9.522, 23.139, 19.331], [13.047, 20.486, 21.386], [10.531, 16.949, 21.386], [13.214, 25.792, 21.386], [10.697, 22.255, 21.386], [8.181, 18.717, 21.386], [12.881, 15.18, 21.386], [10.863, 27.561, 21.386], [15.564, 24.023, 21.386], [12.964, 17.833, 21.386], [10.448, 14.296, 21.386], [13.13, 23.139, 21.386], [10.614, 19.602, 21.386], [8.098, 16.064, 21.386], [15.647, 26.676, 21.386], [10.78, 24.908, 21.386], [8.264, 21.37, 21.386]]}, "structure_relaxed_by_DFT": {"cell_angstrom": [[7.217, 0.0, 0.0], [2.849, 14.149, 0.0], [0.0, 0.0, 26.886]], "elements": ["Ta", "Ta", "Ta", "Ta", "Ta", "Ta", "N", "N", "Ta", "Ta", "Ta", "Ta", "Ta", "Ta", "N", "N", "N", "N", "Ta", "Ta", "Ta", "Ta", "Ta", "Ta", "N", "N", "Ta", "Ta", "Ta", "Ta", "Ta", "Ta", "N", "N", "N", "N", "Ta", "Ta", "Ta", "Ta", "Ta", "Ta", "N", "N", "Ta", "Ta", "Ta", "Ta", "Ta", "Ta", "N", "N", "N", "N", "Ta", "Ta", "Ta", "Ta", "Ta", "Ta", "N", "N", "Ta", "Ta", "Ta", "Ta", "Ta", "Ta", "N", "N", "N", "N", "Zn", "Zn", "Zn", "Zn", "Zn", "Zn", "Zn", "Zn", "Cu", "Cu", "Cu", "Cu", "Cu", "Cu", "Cu", "Cu", "Zn", "Zn", "Zn", "Zn", "Zn", "Zn", "Zn", "Zn", "Cu", "Cu", "Cu", "Cu", "Cu", "Cu", "Cu", "Cu", "Zn", "Zn", "Zn", "Zn", "Zn", "Zn", "Zn", "Zn", "Cu", "Cu", "Cu", "Cu", "Cu", "Cu", "Cu", "Cu", "Zn", "Zn", "Zn", "Zn", "Zn", "Zn", "Zn", "Zn", "Cu", "Cu", "Cu", "Cu", "Cu", "Cu", "Cu", "Cu"], "positions_angstrom": [[5.106, 4.09, 5.674], [6.53, 11.165, 5.674], [3.019, 6.564, 5.656], [4.444, 13.639, 5.656], [6.937, 1.785, 5.663], [8.361, 8.86, 5.663], [1.862, 1.575, 5.519], [3.287, 8.65, 5.519], [2.045, 3.654, 5.948], [3.469, 10.729, 5.948], [3.994, 1.327, 5.938], [5.418, 8.402, 5.938], [7.42, 6.055, 5.875], [8.844, 13.13, 5.875], [7.181, 3.943, 5.5], [8.605, 11.017, 5.5], [3.555, 4.91, 6.831], [4.979, 11.984, 6.831], [1.729, 1.43, 7.822], [3.154, 8.504, 7.822], [7.042, 3.779, 7.852], [8.466, 10.854, 7.852], [5.095, 6.152, 7.803], [6.52, 13.227, 7.803], [7.208, 5.921, 7.96], [8.632, 12.996, 7.96], [5.968, 0.986, 8.215], [7.393, 8.061, 8.215], [2.098, 5.686, 8.199], [3.522, 12.761, 8.199], [4.06, 3.332, 8.212], [5.484, 10.407, 8.212], [3.608, 6.893, 9.187], [5.033, 13.968, 9.187], [7.47, 2.177, 9.187], [8.894, 9.252, 9.187], [7.05, 5.776, 10.135], [8.483, 12.873, 10.143], [3.66, 1.079, 10.183], [5.089, 8.155, 10.18], [1.707, 3.394, 10.176], [3.149, 10.473, 10.197], [3.827, 3.18, 10.409], [5.265, 10.257, 10.437], [4.087, 5.276, 10.496], [5.543, 12.364, 10.512], [5.963, 2.882, 10.578], [7.402, 9.96, 10.578], [0.683, 0.539, 10.52], [2.099, 7.61, 10.515], [7.61, 4.243, 13.719], [9.076, 11.282, 13.732], [5.64, 6.574, 11.483], [7.06, 13.667, 11.5], [3.621, 2.997, 12.564], [5.131, 10.087, 12.612], [1.71, 5.386, 12.641], [3.241, 12.422, 12.747], [5.694, 0.646, 12.544], [7.108, 7.729, 12.525], [0.582, 0.351, 12.594], [2.024, 7.455, 12.662], [0.75, 2.468, 12.799], [2.273, 9.56, 12.768], [2.63, 0.167, 12.866], [4.084, 7.182, 12.83], [5.949, 4.845, 12.749], [7.441, 11.942, 12.76], [4.124, 1.408, 13.674], [5.547, 8.406, 13.681], [3.79, 5.1, 12.631], [5.299, 12.201, 12.608], [11.931, 18.573, 15.292], [9.512, 15.261, 15.2], [11.892, 23.983, 15.43], [9.479, 20.554, 15.123], [14.286, 17.005, 15.289], [14.474, 27.571, 15.292], [9.395, 25.806, 15.338], [14.224, 22.464, 15.301], [14.299, 19.687, 15.153], [11.971, 15.972, 15.222], [14.219, 25.04, 15.204], [11.953, 21.357, 14.997], [9.354, 17.88, 15.281], [7.027, 14.188, 15.142], [11.961, 26.862, 15.16], [9.602, 23.266, 15.062], [12.866, 20.262, 17.196], [10.419, 16.734, 17.218], [12.925, 25.58, 17.25], [10.543, 22.012, 17.139], [8.014, 18.512, 17.257], [12.777, 14.876, 17.251], [10.639, 27.283, 17.256], [15.392, 23.784, 17.195], [12.822, 17.48, 17.284], [10.218, 14.028, 17.276], [12.97, 22.881, 17.337], [10.423, 19.371, 17.234], [7.972, 15.757, 17.231], [15.336, 26.362, 17.346], [10.515, 24.624, 17.296], [8.09, 21.123, 17.219], [11.789, 18.71, 19.263], [9.272, 15.172, 19.263], [11.955, 24.016, 19.263], [9.438, 20.478, 19.263], [14.139, 16.941, 19.263], [14.471, 27.553, 19.263], [9.605, 25.784, 19.263], [14.305, 22.247, 19.263], [14.222, 19.594, 19.263], [11.706, 16.056, 19.263], [14.388, 24.9, 19.263], [11.872, 21.362, 19.263], [9.355, 17.825, 19.263], [6.839, 14.288, 19.263], [12.038, 26.668, 19.263], [9.522, 23.131, 19.263], [13.047, 20.478, 21.318], [10.53, 16.941, 21.318], [13.213, 25.784, 21.318], [10.697, 22.247, 21.318], [8.18, 18.71, 21.318], [12.88, 15.172, 21.318], [10.863, 27.553, 21.318], [15.563, 24.016, 21.318], [12.964, 17.825, 21.318], [10.447, 14.288, 21.318], [13.13, 23.131, 21.318], [10.614, 19.594, 21.318], [8.097, 16.056, 21.318], [15.646, 26.668, 21.318], [10.78, 24.9, 21.318], [8.264, 21.362, 21.318]]}, "run_times": ["search of a film's placings with PET-MAD (136 atoms): 152 s on 16 vCPUs (AMD EPYC).", "r²SCAN+rVV10 relaxation of a slab, 5 runs (64 to 136 atoms): 59 to 395 s each on 16 vCPUs (AMD EPYC, Intel Xeon)."]}